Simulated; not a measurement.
{"formula": "Y2Te2Se", "space_group": "Ibam", "property": "spin–orbit splittings at the band edges", "method": {"name": "r²SCAN with spin–orbit coupling", "program": "dft", "known_error": "In our tests on 11 semiconductors with no atom heavier than tellurium, r²SCAN's split-off energies were typically 5% under the measured ones (in Carrier and Wei, arXiv:cond-mat/0403409), while its gaps are usually too narrow, and its spin splittings have had only one test against measurement (Sakano et al., arXiv:1205.3005)."}, "notes": ["The bands, and so the gap, were made self-consistent with spin–orbit coupling, with no atom moved."], "caution": "The crystal's structure or ground state is in some doubt; see the notes after the results.", "structure": {"cell": {"a": 8.115, "b": 11.53, "c": 6.517}, "sites": [["Y", "8j", 0.2433, 0.1024, 0], ["Te", "8j", 0.126, 0.3519, 0], ["Se", "4a", 0, 0, 0.25]], "relaxed_in": "r²SCAN+rVV10", "starting_structure": "a calculated one from the Alexandria database"}, "values": {"r²SCAN_gap_without_the_coupling_eV": 0.1, "r²SCAN_gap_with_the_coupling_eV": 0.0}, "ground_state": {"method": "r²SCAN+rVV10", "program": "dft", "energy_above_hull_meV_per_atom": 88, "magnetic_order": "none"}, "notes_on_the_results": {"notes": ["With the coupling any gap is under 0.05 eV in this functional, so there are no band edges to tell of.", "HSE06 with the coupling keeps a gap, of 0.31 eV.", "The remaining notes are on the crystal's structure and ground state.", "In r²SCAN+rVV10, a gap as narrow as this crystal's is often half the real one, or less."]}, "run_times": {"this_property": ["r²SCAN single point, 2 runs (10 atoms): 8 s (32 k-points) and 16 s (144 k-points) on 4 vCPUs (Intel Xeon).", "r²SCAN single point with band energies (10 atoms, 72 k-points, bands at 72 k-points): 10 s on 16 vCPUs (AMD EPYC).", "r²SCAN single point with band energies (10 atoms, 72 k-points, bands at 8 k-points): 12 s on 4 vCPUs (Intel Xeon).", "r²SCAN+SOC single point with band energies (10 atoms, 48 k-points, with a search for the band edges over many further k-points): 12 s on 16 vCPUs (AMD EPYC).", "Together these used 8.3 vCPU-minutes."]}}